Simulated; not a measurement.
{"formula": "La2GaAl3", "space_group": "Fmmm", "property": "electric field gradients and quadrupole couplings", "method": {"name": "r²SCAN", "program": "dft", "known_error": "In our tests on 74 crystals, 83 quadrupole couplings of various elements lay typically 10% from the measured ones, and within 25% four times in five, though small ones can be far off."}, "notes": ["The gradients are for atoms at rest. Vzz is the tensor's principal value of largest size. A coupling is the size of eQVzz/h, for the isotope's tabulated quadrupole moment Q (Stone, IAEA, INDC(NDS)-0833, 2021). A site's number counts its element's sites in the structure's order."], "caution": "Some of these results are doubtful; see the notes after them.", "structure": {"cell": {"a": 8.823, "b": 8.995, "c": 15.268}, "sites": [["La", "8f", 0.25, 0.25, 0.25], ["La", "8h", 0, 0.2484, 0], ["Ga", "8i", 0, 0, 0.1669], ["Al", "8i", 0, 0, 0.3317], ["Al", "16n", 0.2481, 0, 0.0843]], "relaxed_in": "r²SCAN", "starting_structure": "a calculated one from the Alexandria database"}, "values": {"sites": {"La1": {"Vzz_1e21_V_per_m2": 2.52, "asymmetry": 0.42, "isotope": "139La", "quadrupole_coupling_size_MHz": 12.6, "highest_NQR_line_MHz": 2.64}, "La2": {"Vzz_1e21_V_per_m2": 2.97, "asymmetry": 0.29, "isotope": "139La", "quadrupole_coupling_size_MHz": 14.8, "highest_NQR_line_MHz": 3.14}, "Ga": {"Vzz_1e21_V_per_m2": 1.56, "asymmetry": 0.12, "isotope": "69Ga", "quadrupole_coupling_size_MHz": 6.45, "highest_NQR_line_MHz": 3.23}, "Al1": {"Vzz_1e21_V_per_m2": 0.6, "asymmetry": 0.95, "Vzz_axis": "along b", "isotope": "27Al", "quadrupole_coupling_size_MHz": 2.12, "highest_NQR_line_MHz": 0.566}, "Al2": {"Vzz_1e21_V_per_m2": -0.59, "asymmetry": 0.92, "Vzz_axis": "at 88° to its shortest bond (to Ga)", "isotope": "27Al", "quadrupole_coupling_size_MHz": 2.11, "highest_NQR_line_MHz": 0.565}}}, "ground_state": {"method": "r²SCAN", "program": "dft", "energy_above_hull_meV_per_atom": 16, "magnetic_order": "none"}, "notes_on_the_results": {"notes": ["By Löwdin's projections, Al1's p orbital along the axis of Vzz holds 0.83 electrons, and the two across it 0.76 each on average; Al2's p orbital along the axis of Vzz holds 0.77 electrons, and the two across it 0.79 each on average. These counts move charge from anions to cations, so they compare only between sites with like neighbours, and to about 0.03 electron. In our tests an imbalance of under 0.2 electron followed the gradient poorly.", "At La1, La2 and Ga, a coarser mesh of k-points may change the gradient by up to a quarter, or by 0.04 × 10²¹ V/m² where it is small.", "Where the asymmetry is near 1, Vzz's sign and axis say little."]}, "run_times": {"this_property": ["r²SCAN single point with electric field gradients, 2 runs (12 atoms): 9 s (288 k-points) and 11 s (600 k-points) on 16 vCPUs.", "r²SCAN single point (12 atoms, 288 k-points): 10 s on 16 vCPUs (AMD EPYC).", "Together these used 8.0 vCPU-minutes."]}}